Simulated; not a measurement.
{"formula": "Rb2ReI2Br4", "space_group": "I4/m", "property": "relaxed structure and formation energy", "method": {"name": "r²SCAN+rVV10", "program": "our DFT code"}, "notes": ["The values with spin–orbit coupling rest on a further run, with no atom moved and the spins started along c. All the others leave it out. In our tests on six compounds, our DFT code and VASP differed by 0.01 eV per atom on average in the coupling's effect on the formation energy.", "The hull is built from a list of measured and predicted phases of these elements, in the same method. Most of those were relaxed by a learned potential and then loosely by DFT, which in a few left the potential's cell as it was.", "In our tests the cohesive energies of 22 transition metals missed by 0.4 eV per atom on average, and a compound carries its elements' errors in proportion.", "The formation energy is relative to bcc Rb, hcp Re, solid I₂ and solid Br₂.", "Our list of phases has no other structure of this formula, so none was compared.", "Its gap is called direct or indirect in the zone of the magnetic cell, which is twice as large as the crystal's primitive cell and folds its bands.", "Without a U, the gap in r²SCAN+rVV10 of a compound with moments on an open d shell can be several times too narrow.", "With spin–orbit coupling a gap in r²SCAN+rVV10 is usually too narrow, so it needn't be nearer the real one than the gap without.", "The magnetic orders were compared without spin–orbit coupling, which is strong on Re, and can change which is lowest.", "r²SCAN+rVV10 can choose the wrong magnetic order, or give one to a crystal that really has none."], "values": {"formation_energy_eV_per_atom": -1.082, "energy_above_hull_meV_per_atom": 9, "cohesive_energy_eV_per_atom": 3.14, "band_gap_eV": 1.73, "gap_is_direct": false, "least_direct_gap_eV": 1.84, "density_g_per_cm3": 4.98, "volume_Å3_per_atom": 34.47, "magnetic_order": "antiferromagnetic", "kind_of_order_is_decided_in_this_method": true, "net_moment_μB_per_formula_unit": 0.0, "formation_energy_with_spin_orbit_eV_per_atom": -1.068, "band_gap_with_spin_orbit_eV": 1.51, "dimensions_of_bonding": 3, "is_polar": false, "nearest_neighbours_Å": {"Re–Br": 2.52, "Re–I": 2.74, "Rb–Br": 3.63}, "neighbours": {"Rb": "8 Br (4 at 3.63 and 4 at 4.02 Å) and 4 I at 3.76 Å [RbBr₈I₄ cuboctahedron]", "Re": "4 Br at 2.52 Å and 2 I at 2.74 Å [ReBr₄I₂ octahedron]", "I": "1 Re at 2.74 Å and 4 Rb at 3.76 Å", "Br": "1 Re at 2.52 Å and 4 Rb (2 at 3.63 and 2 at 4.02 Å)"}, "lowest_mixture_of_other_formulas": [{"formula": "Rb2ReBr6", "space_group": "Fm-3m", "share_of_atoms": 0.667, "formation_energy_eV_per_atom": -1.222, "structure_is_by_analogy": true}, {"formula": "Rb2ReI6", "space_group": "Fm-3m", "share_of_atoms": 0.333, "formation_energy_eV_per_atom": -0.828, "structure_is_by_analogy": true}], "energy_above_that_mixture_meV_per_atom": 9}, "structure": {"cell": {"a": 7.528, "c": 10.949}, "sites": [["Rb", "4d", 0, 0.5, 0.25], ["Re", "2a", 0, 0, 0], ["I", "4e", 0, 0, 0.2498], ["Br", "8h", 0.2093, 0.2612, 0]], "relaxed_in": "r²SCAN+rVV10", "before_relaxation": {"source": "a calculated one, made by putting other elements into a structure from the Materials Project or the Crystallography Open Database and relaxing it with the learned potential PET-OMat", "space_group": "I4/m", "cell": {"a": 7.859, "c": 11.315}, "sites": [["Rb", "4d", 0, 0.5, 0.25], ["Re", "2a", 0, 0, 0], ["I", "4e", 0, 0, 0.2435], ["Br", "8h", 0.1848, 0.2649, 0]]}}, "notes_on_the_results": {"notes": ["DFT reaches this structure both by itself and after a learned potential has taken the relaxation's first steps. No distortion of lower symmetry was looked for, except any that an order of spins or orbitals brings, so the crystal may be unstable against one."], "on_the_method": {"known_error": "On compounds with a large volume per atom in our tests, it missed measured formation enthalpies by 0.06 eV per atom and volumes by 1.7% on average. Its competing phases and elements may have used any of our builds. Put on one zero, their energies agreed within 0.13 meV per atom in nine of ten, but about one magnetic run in fifty ended in another state."}}, "run_times": {"relaxation_and_ground_state": ["Our DFT code, r²SCAN+rVV10 single point, 6 runs (9 atoms): from 8 s (3×3×3 k-mesh, light settings) to 15 s (4×4×4 k-mesh, spin-polarised, light settings) on 4 vCPUs (Intel Xeon), summing to 77 s.", "Our DFT code, r²SCAN+rVV10 single point, 7 runs (spin-polarised): from 8 s (18 atoms, 3×3×3 k-mesh, light settings) to 22 s (18 atoms, 64 k-points) on 16 vCPUs (Intel Xeon), summing to 1.7 min.", "Our DFT code, r²SCAN+rVV10 relaxation (9 atoms, 3×3×3 k-mesh, spin-polarised, 7 steps): 12 s on 16 vCPUs (Intel Xeon).", "Our DFT code, r²SCAN+rVV10 relaxation (9 atoms, 16 k-points, spin-polarised, 6 steps): 26 s on 4 vCPUs (Intel Xeon).", "Our DFT code, r²SCAN+rVV10 single point with band energies, 3 runs (18 atoms, spin-polarised): from 26 s (18 k-points, bands at 9 k-points) to 54 s (64 k-points, bands at 33 k-points) on 16 vCPUs (Intel Xeon), summing to 1.8 min.", "Our DFT code, r²SCAN+rVV10+SOC single point with band energies, 2 runs (18 atoms, 18 k-points): 46 s (bands at 9 k-points) and 68 s (with a search for the band edges over many further k-points) on 16 vCPUs (Intel Xeon).", "Together these used 96 vCPU-minutes."]}}